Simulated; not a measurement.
{"formula": "RbClO4", "space_group": "F-43m", "property": "effective masses", "method": {"name": "r²SCAN without spin–orbit coupling or phonons, as the bare bands' conductivity masses, averaged over each edge's carriers at 300 K", "program": "The DFT code and BoltzTraP2 26.3.1", "known_error": "We have no test on bands as narrow as its holes', whose masses depend strongly on the functional, and whose real carriers often hop as small polarons, while in our tests the electrons' masses of 12 semiconductors were 8% off HSE06's."}, "notes": ["The distance to the next band is the least at one k-point, among the states within 0.1 eV of the edge.", "The remaining notes are on the crystal's structure and ground state.", "A real form can lie above another if it is made at high pressure or temperature. DFT can also misrank two forms, as r²SCAN puts rutile above anatase, and hcp Co above bcc.", "The gap in r²SCAN is typically 20 to 30% too narrow, by our tests."], "values": {"electron_mass_mₑ": 0.6, "electron_density_of_states_mass_mₑ": 0.59, "effective_density_of_conduction_states_at_300_K_per_cm3": 1.2e+19, "conduction_bottom_at": "Γ", "distance_to_the_next_conduction_band_eV": 1.63, "hole_mass_mₑ": 4.4, "hole_density_of_states_mass_mₑ": 18, "effective_density_of_valence_states_at_300_K_per_cm3": 2e+21, "valence_top_at": "L", "distance_to_the_next_valence_band_eV": 0.0}, "structure": {"cell": {"a": 7.614}, "sites": [["Rb", "4a", 0, 0, 0], ["Cl", "4b", 0.5, 0.5, 0.5], ["O", "16e", 0.39, 0.39, 0.39]], "relaxed_in": "r²SCAN", "starting_structure": "a calculated one from the Materials Project"}, "ground_state": {"method": "r²SCAN", "program": "dft", "energy_above_hull_meV_per_atom": 53, "magnetic_order": "none"}, "notes_on_the_results": {"notes": ["The valence band comes within 0.02 eV of its top at Γ too.", "The remaining notes are on the crystal's structure and ground state.", "Another structure of this formula, a measured one (COD 5910290) in space group Pnma, lies 35 meV per atom below the crystal."]}, "run_times": {"this_property": ["r²SCAN single point with band energies, 6 runs (6 atoms, 5×5×5 k-mesh): from 6 s (bands at 29 k-points) to 21 s (bands at 320 k-points) on 4 vCPUs (AMD EPYC), summing to 62 s.", "BoltzTraP2, band interpolation and Boltzmann transport (6 atoms, 4 bands, 165 irreducible k-points): 5 s on 4 vCPUs (AMD EPYC).", "Together these used 4.5 vCPU-minutes."]}}